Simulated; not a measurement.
{"formula": "CuBS2", "space_group": "I-42d", "property": "barrier to an ion's migration", "of": {"ion": "Cu", "charge": 1, "mechanism": "interstitial", "path": "the easiest"}, "method": {"name": "r²SCAN in a supercell, on paths from nudged elastic bands in the learned potential PET-MAD", "program": "The DFT code, with UPET 0.3.1 and ASE 3.30 for the paths", "known_error": "For insulators' own interstitials we have compared only four barriers with measurements, and plain r²SCAN was 0.2 to 0.4 eV too low for F in three fluorites, and 0.06 for Ag in AgBr."}, "notes": ["The barrier is the least energy, above the lowest form of one isolated interstitial, at which the hops that were found join into an endless path. The energy to make the interstitial, its binding to other defects, and zero-point motion are left out.", "The supercell has 64 atoms and repeats every 10.0 Å, with the crystal's lattice held. The interstitial is made by adding Cu⁺, against a uniform background charge, so no polaron goes with it.", "The potential's own values, the hops' lengths and the size corrections come from structures that the learned potential PET-MAD relaxed and DFT didn't. The potential was trained on r²SCAN, and has no notion of charge.", "Each energy has its own size correction, for the strain between the defect and its periodic copies, which the potential finds in a cell of 320 atoms.", "Fixed settings of the search for hops, unless a run says otherwise: BFGS relaxes the defect's forms to 0.015 eV/Å or for 150 steps, whichever comes first. A band starts with 5 to 9 images between its ends, and has springs of 1 eV/Å² and the improved tangent. FIRE moves it to 0.3 eV/Å or for 25 steps, and then, with its top image climbing and looser limits for the others, to 0.04 eV/Å or for 80 steps. A band that passes a resting place is split there. A top image that hasn't settled is then moved on its own, by BFGS. A hop is given up if its ends relax to other places, if over 0.12 eV/Å is left on its top image, or if an atom jumps over 2.2 Å between images. In a larger cell BFGS relaxes each form and saddle to 0.01 eV/Å or for 110 steps, with a saddle kept from moving along its band. Any band still running 120 minutes into the search is stopped, and so is any relaxation at 180 minutes.", "Fixed settings of DFT's correction of a hop: it takes up to 10 quasi-Newton steps, which start from the potential's force constants and move no atom over 0.2 Å. They end once the next is predicted to change the energy by under 0.02 eV, or 0.06 after the last that is allowed, and that change is added. A saddle whose first forces reach 0.15 eV/Å (rms) is also tested by a step off it, if any step is left.", "The remaining notes are on the crystal's structure and ground state.", "r²SCAN puts Cu's and Ag's filled d levels too high, so such a compound's gap is typically 0.6 to 1.1 eV too narrow, and can close."], "caution": "Some of these results are doubtful; see the notes after them.", "structure": {"cell": {"a": 4.988, "c": 9.041}, "sites": [["Cu", "4a", 0, 0, 0], ["B", "4b", 0, 0, 0.5], ["S", "8d", 0.303, 0.25, 0.125]], "relaxed_in": "r²SCAN", "starting_structure": "a calculated one from the Materials Project"}, "values": {"barrier_eV": 0.09, "path_crosses_the_crystal": "in the ab plane", "hops_calculated_in_DFT": [{"between": "form A and form A", "length_Å": 1.76, "saddle_above_the_lowest_form_eV": 0.08}, {"between": "form A and form C", "atoms_move_by_Å": [1.36, 0.92, 0.92], "saddle_above_the_lowest_form_eV": 0.09}, {"between": "form A and form B", "atoms_move_by_Å": [1.18, 1.15], "saddle_above_the_lowest_form_eV": 0.1}, {"between": "form A and form A", "atoms_move_by_Å": [1.36, 1.36, 1.21], "saddle_above_the_lowest_form_eV": 0.1}], "energy_above_the_lowest_form_eV": {"form A": 0.0, "form B": 0.07, "form C": 0.09}, "size_correction_in_the_barrier_eV": -0.02, "by_the_learned_potential_alone": {"barrier_eV": 0.1, "energies_along_the_limiting_hop_without_size_correction_eV": [0.01, 0.02, 0.04, 0.06, 0.08, 0.1, 0.1]}}, "ground_state": {"method": "r²SCAN", "program": "dft", "energy_above_hull_meV_per_atom": 0, "magnetic_order": "none"}, "notes_on_the_results": {"notes": ["As the potential relaxes it, without DFT, the interstitial can rest in several forms. Form A is a pair of Cu atoms 2.28 Å apart, in place of one on a site of Cu. Form B, which is 0.01 eV higher, is at (0.50, 0.00, 0.56), with 4 S at 2.17 to 2.36 Å and 3 B at 2.63 to 2.88 Å. Form C, which is 0.09 eV higher, is a pair of Cu atoms 2.27 Å apart, in place of one on a site of Cu.", "The limiting hop runs uphill nearly all the way, so the barrier is the interstitial's own energy at its upper end, from which it has next to no barrier against falling back. For the lowest interstitial, the limiting saddle, the other forms and the other saddles, DFT's energy is that of a structure which the potential relaxed and DFT didn't, since DFT's forces on it were already small.", "In the potential the limiting hop only rises, with no saddle, so its top is the interstitial at its upper end.", "On the potential's interstitial and saddle, r²SCAN found forces of 0.07 eV/Å (rms), so small that the energy to be gained by relaxing was only estimated.", "Joining hops into one network in all three directions takes 0.10 eV, by a calculation that rests partly on structures which only the potential relaxed.", "In the supercell the potential has 0.10 eV for the saddle that limits its own easiest path, and on the same structures, with no atom moved, a second potential, PET-OMat, has 0.13 eV.", "The search follows a limited number of forms and hops, and can miss a lower path. Of 17 candidate hops, 13 were followed to a saddle, and 3 of those proved to be several hops in a row."]}, "run_times": {"this_property": ["The learned potential PET-MAD, relaxations and nudged elastic bands for an interstitial's hops (65 atoms, at least 13 paths, minima and saddles relaxed again with 321 atoms): 12 min on 16 vCPUs (AMD EPYC).", "The learned potential PET-MAD, finite-difference Hessian to precondition DFT's steps, 7 runs (65 atoms): 33 to 82 s each on 4 vCPUs, summing to 5.7 min.", "r²SCAN single point, 7 runs (65 atoms, 1 k-point, charged cell): 18 to 48 s each on 4 vCPUs (AMD EPYC), summing to 2.7 min.", "Together these used 3.7 vCPU-hours."]}}